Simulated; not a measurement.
{"formula": "Rb2KPuF6", "space_group": "P2_1/c", "property": "electric field gradients and quadrupole couplings", "method": {"name": "r²SCAN+U (U = 1 eV on Pu)", "program": "dft", "known_error": "In our tests on 74 crystals, none a known magnet or with a U, 83 quadrupole couplings lay typically 10% from the measured ones, but small ones can be far off, and in four salts with nearly degenerate d orbitals Fe's Mössbauer splittings were mostly 1.6 to 3 times too large."}, "notes": ["The gradients are for atoms at rest. Vzz is the tensor's principal value of largest size. A coupling is the size of eQVzz/h, for the isotope's tabulated quadrupole moment Q (Stone, IAEA, INDC(NDS)-0833, 2021). A site's number counts its element's sites in the structure's order.", "Spin–orbit coupling is left out, which can move the gradients at and beside Pu. In our tests it moved some heavy elements' by next to nothing, and Bi's in Bi₂Se₃ by over half.", "The gradients are those of the magnetic state, whose order, uneven filling of the orbitals or slight distortion can give a site a gradient or an asymmetry that the structure's symmetry forbids. Where it makes a site's atoms differ, the largest is given. An NQR line leaves out the hyperfine field of that order, which would split it.", "The remaining notes are on the crystal's structure and ground state.", "With spin–orbit coupling a gap in r²SCAN+U is usually too narrow, so it needn't be nearer the real one than the gap without.", "r²SCAN+U can choose the wrong magnetic order, or give one to a crystal that really has none."], "caution": "The crystal's structure or ground state is in some doubt; see the notes after the results.", "values": {"sites": {"Rb": {"Vzz_1e21_V_per_m2": -2.91, "asymmetry": 0.8, "isotope": "87Rb", "quadrupole_coupling_size_MHz": 9.41, "highest_NQR_line_MHz": 5.18}, "K": {"Vzz_1e21_V_per_m2": -0.94, "asymmetry": 0.26, "Vzz_axis": "at 25° to its shortest bond (to F)", "isotope": "39K", "quadrupole_coupling_size_MHz": 1.36, "highest_NQR_line_MHz": 0.69}, "Pu": {"Vzz_1e21_V_per_m2": null}, "F1": {"Vzz_1e21_V_per_m2": -0.55, "asymmetry": 0.47}, "F2": {"Vzz_1e21_V_per_m2": 1.4, "asymmetry": 0.44}, "F3": {"Vzz_1e21_V_per_m2": 1.41, "asymmetry": 0.04}}}, "structure": {"cell": {"a": 6.597, "b": 6.781, "c": 11.255, "beta": 124.24}, "sites": [["Rb", "4e", 0.2261, 0.0499, 0.7455], ["K", "2a", 0, 0, 0], ["Pu", "2d", 0.5, 0, 0.5], ["F", "4e", 0.1691, 0.1919, 0.4477], ["F", "4e", 0.2487, 0.7323, 0.4361], ["F", "4e", 0.3739, 0.0489, 0.2677]], "relaxed_in": "r²SCAN+U (U = 1 eV on Pu)", "starting_structure": "a calculated one from the Alexandria database"}, "ground_state": {"method": "r²SCAN+U", "program": "dft", "energy_above_hull_meV_per_atom": 30, "magnetic_order": "ferromagnetic", "kind_of_order_is_decided_in_this_method": false}, "notes_on_the_results": {"notes": ["In 10²¹ V/m², Vzz comes out as +14.7 (asymmetry 0.40) at Pu. That isn't given as a value, since the f shell may be partly filled, and this calculation can't be relied on for which of its orbitals are filled.", "The remaining notes are on the crystal's structure and ground state.", "The ground state's moments on plutonium are the spins alone, without the orbital moments that spin–orbit coupling brings. The real moments on plutonium, and their order, may be quite different, or they may vanish.", "The magnetic order is undecided, since the lowest states are too close to rank with confidence.", "The electrons with a U may settle in several states, and this is the lowest that a search found in this cell."]}, "run_times": {"this_property": ["r²SCAN+U single point with electric field gradients (20 atoms, 100 k-points, spin-polarised): 33 s on 16 vCPUs (AMD EPYC)."]}}